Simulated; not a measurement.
{"formula": "PdCuAuIn", "space_group": "F-43m", "property": "Mössbauer parameters", "of": {"nucleus": "197Au"}, "method": {"name": "r²SCAN", "program": "dft", "known_error": "In our tests on ten salts, and no alloy, its splittings missed the measured ones by 0.4 mm/s on average, and by as much where they were small."}, "notes": ["The parameters are for atoms at rest. They are calculated with harder PAW data than usual. Velocities are for the γ ray of 77.3 keV.", "The values leave out spin–orbit coupling."], "structure": {"cell": {"a": 6.361}, "sites": [["Pd", "4a", 0, 0, 0], ["Cu", "4c", 0.25, 0.25, 0.25], ["Au", "4b", 0.5, 0.5, 0.5], ["In", "4d", 0.75, 0.75, 0.75]], "relaxed_in": "r²SCAN", "starting_structure": "a calculated one from the Alexandria database"}, "values": {"sites": {"Au": {"isomer_shift_mm_per_s": null, "quadrupole_splitting_mm_per_s": 0}}}, "ground_state": {"method": "r²SCAN", "program": "dft", "energy_above_hull_meV_per_atom": 53, "magnetic_order": "none"}, "notes_on_the_results": {"notes": ["At Au the isomer shift comes out as +1.85 mm/s.", "By Löwdin's projections, Au's d orbitals hold 9.68 electrons. These counts move charge from anions to cations, so they compare only between sites with like neighbours, and to about 0.03 electron.", "The isomer shift is against a source in Pt, from the density at the nucleus by a straight line that is fitted to the measured shifts of 12 sites. It misses those by nearly a fifth of their range, so the shift isn't given as a value."]}, "run_times": {"this_property": ["r²SCAN single point with electric field gradients, 2 runs (4 atoms, 800 eV cutoff): 58 s (18×18×18 k-mesh) and 2.3 min (25×25×25 k-mesh) on 4 vCPUs (Intel Xeon).", "r²SCAN single point (4 atoms, 15×15×15 k-mesh): 26 s on 4 vCPUs (Intel Xeon).", "Together these used 15 vCPU-minutes."]}}